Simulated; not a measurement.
{"formula": "CdZnTe2", "space_group": "Cm", "property": "point defect", "of": {"defect": "Zn on Cd's site", "site": ["Cd", "2a", 0.2414, 0, 0.9093]}, "method": {"name": "r²SCAN+rVV10 supercell at one k-point, searched from several starting structures in PBEsol, corrected for its size, and set against HSE06's band edges", "program": "VASP 6.6.1, with our DFT code for the band edges and the permittivity, and pydefect 0.10.1 for the correction"}, "notes": ["Charges from +2 to −4 were calculated, in a supercell of 48 atoms whose images lie 10.6 Å apart. There, at one mean-value k-point, away from Γ, VASP relaxed 25 defect structures with PBEsol, and then, with r²SCAN+rVV10, the best at each charge that the defect held. A relaxation stops, often at its first step in the second functional, once it is predicted to gain under 4 meV more in the first or 8 meV in the second, and that gain is counted. One that runs out of steps may have up to 50 meV left. The size correction (after Kumagai and Oba) uses a static permittivity of 10.0 to 10.6 by axis. Of two sites it is on the one that is lowest at a charge of 0, by 0.00 eV in PBEsol. Its other charges were started only there, and on another site its levels may differ.", "An electron that might trap itself beside it wasn't sought. Only the nearest neighbours are listed, so longer bonds may be left out.", "The remaining notes are on the crystal's structure and ground state.", "The gap in r²SCAN+rVV10 is typically 20 to 30% too narrow, by our tests.", "With spin–orbit coupling a gap in r²SCAN+rVV10 is usually too narrow, so it needn't be nearer the real one than the gap without."], "caution": "Some of these results are doubtful; see the notes after them.", "values": {"host_band_gap_eV": 1.84, "stable_charges": [0], "transition_levels": [], "formation_energy_with_fermi_level_at_valence_band_top_eV": {"0": -0.01}, "formation_energy_with_fermi_level_in_mid_gap_eV": -0.01, "growth_for_these_energies": {"favours_the_defect": "most", "chemical_potentials_from_elements_at_0_K_eV": {"Zn": -0.04, "Cd": 0.0}, "in_equilibrium_with": ["the phases into which the crystal would decompose, in its place", "solid CdTe from the Materials Project", "solid ZnTe from the Materials Project"]}}, "structure": {"cell": {"a": 16.469, "b": 4.433, "c": 7.714, "beta": 117.39}, "sites": [["Cd", "2a", 0, 0, 0], ["Cd", "2a", 0.2414, 0, 0.9093], ["Zn", "2a", 0.4921, 0, 0.4873], ["Zn", "2a", 0.7496, 0, 0.4172], ["Te", "2a", 0.0501, 0, 0.6985], ["Te", "2a", 0.3097, 0, 0.3185], ["Te", "2a", 0.5676, 0, 0.248], ["Te", "2a", 0.8088, 0, 0.7966]], "relaxed_in": "r²SCAN+rVV10", "starting_structure": "a calculated one from the Alexandria database"}, "ground_state": {"method": "r²SCAN+rVV10", "program": "our DFT code", "energy_above_hull_meV_per_atom": 19, "magnetic_order": "none"}, "notes_on_the_results": {"notes": ["Aligned by the mean electrostatic potential, HSE06's valence-band top lies 0.23 eV below r²SCAN+rVV10's, and its conduction-band bottom 0.21 eV above r²SCAN+rVV10's, whose gap is 1.40 eV with the supercell's settings. These values leave out spin–orbit coupling, which narrows the ground state's gap by 0.25 eV. Unless it is said below, a deep level stays put while those edges move, so its depth changes by that edge's shift.", "The defect is neutral at every Fermi level, with no level in the gap.", "At a charge of 0, it has 4 Te at 2.65 to 2.68 Å, where Cd had 4 Te at 2.79 to 2.82 Å.", "These energies put the crystal 19 meV per atom above its competing phases of other formulas, which is within the functional's error, so it is taken as level with them, which narrows the chemical potentials' range or fixes them.", "With the Fermi level at the valence-band top, the formation energy is 2.87 eV at a charge of −1, 4.77 eV at −2 and 7.95 eV at −3. By these runs those charges are never stable, and in a larger cell the defect may not keep them.", "When neutral it costs about nothing, so it mixes freely with the host.", "The remaining notes are on the crystal's structure and ground state.", "Another structure of this formula, one from the Materials Project in space group I-42d, lies 15 meV per atom below the crystal."], "on_the_method": {"known_error": "This sort of defect wasn't checked systematically, but donors' levels deeper than 0.1 eV were 0.4 eV from measured ones on average, and anion vacancies' 0.6 eV; formation energies were 0.5 eV off for Schottky and Frenkel pairs, nearly all in halides, and a like calculation of neutral oxygen vacancies was 0.8 eV off."}}, "run_times": {"this_property": ["Our DFT code, r²SCAN single point, 2 runs (8 atoms): 11 s (45 k-points) and 26 s (160 k-points) on 4 vCPUs (AMD EPYC).", "Our DFT code, r²SCAN single point with band energies, 2 runs (8 atoms, 45 k-points): 12 s (bands at 5 k-points) and 32 s (bands at 92 k-points) on 4 vCPUs (AMD EPYC).", "Our DFT code, HSE06 single point (8 atoms, 72 k-points): 2.5 min on 16 vCPUs (AMD EPYC).", "Our DFT code, r²SCAN single point with band energies (8 atoms, 80 k-points, bands at 4 k-points): 19 s on 4 vCPUs (AMD EPYC).", "Our DFT code, r²SCAN DFPT Γ-point phonons, permittivity and Born charges with their ground state (8 atoms, 96 k-points, 450-point k-mesh for the density and further k-points of its own for the field's response): 2.1 min on 16 vCPUs (AMD EPYC).", "pydefect, finite-size charge corrections, 23 runs: 2 to 3 s each on 4 vCPUs (AMD EPYC), summing to 57 s.", "Its runs, timed or not, include those on the perfect crystal, and any on an element, but not those behind its hull of competing phases."]}}